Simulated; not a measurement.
{"formula": "InGa3N4", "space_group": "Cm", "property": "spontaneous polarisation and its reversal", "method": {"name": "r²SCAN, by the Berry phase along a path from a relaxed non-polar structure, at 0 K", "program": "The DFT code, with our own scripts for that structure, the path, the branch and the barrier", "known_error": "The error of these figures isn't known, since our tests against measurement counted no such run."}, "notes": ["Of six far references that were found, DFT was given only the two that a learned potential, PET-OMat, chose after relaxing each itself. No value here is the potential's.", "The search can miss a real ferroelectric, as in our tests it did NaNO₂, which reverses by turning its groups.", "The remaining notes are on the crystal's structure and ground state.", "The gap in r²SCAN is typically 20 to 30% too narrow, by our tests."], "caution": "Some of these results are doubtful; see the notes after them.", "values": {"spontaneous_polarisation_μC_per_cm2": null, "switching_barrier_upper_bound_meV_per_atom": null, "polar_well_depth_upper_bound_meV_per_atom": null, "ideal_switching_field_upper_bound_MV_per_cm": null}, "structure": {"cell": {"a": 12.063, "b": 3.266, "c": 5.681, "beta": 117.8}, "sites": [["In", "2a", 0, 0, 0], ["Ga", "2a", 0.2459, 0, 0.5812], ["Ga", "2a", 0.4981, 0, 0.5038], ["Ga", "2a", 0.7542, 0, 0.0913], ["N", "2a", 0.1994, 0, 0.1997], ["N", "2a", 0.4265, 0, 0.7427], ["N", "2a", 0.6864, 0, 0.6925], ["N", "2a", 0.9374, 0, 0.2919]], "relaxed_in": "r²SCAN", "starting_structure": "an ordered model of a disordered alloy, made by putting other elements into a structure from the Materials Project or the Crystallography Open Database and relaxing it with the learned potential PET-OMat"}, "ground_state": {"method": "r²SCAN", "program": "dft", "energy_above_hull_meV_per_atom": 55, "magnetic_order": "none"}, "notes_on_the_results": {"notes": ["This run failed a check, so its figures are only in these notes, as calculated, and aren't given as values. The route that was found is so long and so high that it says little of the crystal's own polarisation.", "The polarisation came out as 68.2 μC/cm², along [−0.02 0 −1]. The polarisation is the change from the reference, a non-polar structure halfway to the reversed crystal, on the one branch that the Berry phase follows over 10 points of a path from there to the crystal, which are interpolated and not relaxed. It is the charge that this route carries, and one that moves other atoms, or turns whole molecules, can give another size or the opposite sign.", "Relaxed with its symmetry held, the reference has space group P-1, and came out 351 meV per atom above the crystal.", "With its own axes and origin, it has a = 3.257 Å, b = 5.431 Å, c = 5.827 Å, alpha = 80.72°, beta = 75.54° and gamma = 87.09°, with In at 1a (0, 0, 0), Ga at 1f (0.5, 0, 0.5), Ga at 2i (0.325, 0.4867, 0.2988), N at 2i (0.199, 0.3288, 0.6838) and N at 2i (0.4055, 0.1629, 0.2097).", "From the reference to the crystal, the crystal's sites move along the polarisation by In +0.99, Ga1 +0.50, Ga2 +0.12, Ga3 −0.20, N1 0.00, N2 +0.50, N3 −0.40 and N4 −0.10 Å, measured from the mean of the N atoms. The largest shift in any direction is 1.18 Å, of Ga.", "Barrier to reversal: at most 365 meV per atom, at 69% of the way from the crystal to the reference. The points between the two are interpolated and not relaxed, so the hump may be far smaller or absent on a better path, and another route could be easier. Without the hump, the barrier would be the reference's own height.", "Ideal switching field: at most 334 MV/cm, from the path's steepest slope of the energy against the polarisation, with the whole crystal turning over at once. Real crystals switch at far lower fields, by moving the walls between domains, if they don't break down first.", "The path has a gap at every point that was calculated, and the reference's is 1.08 eV.", "Another reference, in space group P2/m, lies 381 meV per atom above the crystal. Its unrelaxed path's barrier is 456 meV per atom. By that route the polarisation would be 69.7 μC/cm² along [−0.02 0 1], since other atoms end in other places, and so more or less charge is carried across the crystal.", "The search found only far references, which take a large shear, or a shift of over 1.2 Å for some atom or 0.56 Å as a root mean square. A real crystal may well not switch by so long a route.", "A path with a barrier of over 300 meV per atom doesn't show that a field could reverse the crystal."]}, "run_times": {"this_property": ["The learned potential PET-OMat, screening of polarisation-switching paths (8 atoms, 6 paths): 21 s on 4 vCPUs (Intel Xeon).", "r²SCAN relaxation, 2 runs (8 atoms, 96 k-points): 18 s (11 steps) and 22 s (15 steps) on 4 vCPUs (AMD EPYC).", "r²SCAN relaxation, 2 runs (8 atoms): 5 s (192 k-points, 5 steps) and 7 s (108 k-points, 4 steps) on 16 vCPUs (AMD EPYC).", "r²SCAN single point, 2 runs (8 atoms, 400 k-points): 10 to 16 s each on 4 vCPUs (AMD EPYC).", "r²SCAN single point with band energies, 2 runs (8 atoms): 7 s (108 k-points, bands at 292 k-points) and 7 s (224 k-points, bands at 361 k-points) on 16 vCPUs (AMD EPYC).", "r²SCAN single point with band energies, 3 runs (8 atoms): from 6 s (108 k-points, bands at 15 k-points) to 7 s (224 k-points, bands at 5 k-points) on 4 vCPUs (AMD EPYC), summing to 20 s.", "r²SCAN single point with Berry-phase polarisation, 20 runs (8 atoms): from 22 s (847 k-points) to 48 s (1,008 k-points) on 16 vCPUs (AMD EPYC), summing to 12 min.", "Together these used 3.6 vCPU-hours."]}}